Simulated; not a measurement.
{"formula": "CoNiRh4", "space_group": "C2/m", "property": "orbital make-up of the electronic states", "method": {"name": "r²SCAN, with Löwdin's projections of the states", "program": "our DFT code", "known_error": "In our tests on 61 crystals, our DFT code and VASP agreed within 0.05 eV on a centre and 1 point on a share nine times in ten, but another choice of orbitals often changes a share by 10 to 60% of itself, and typically moves a centre by 0.1 eV, or by 0.3 for an early metal's d and 0.7 for a metal's p."}, "notes": ["Our DFT code projects the states on free atoms' orbitals, made orthogonal by Löwdin's method, and our own script averages over energy, so counts and shares are approximate.", "A shell's centre is the mean energy of the middle 80% of its filled states, over all its element's atoms, and its marks are the means around their 10% and 90% points. Its count includes its share of the bonds, so a formally empty shell has one too.", "Energies are from the Fermi level, and states are counted down to −12 eV. A shell may have gaps between its marks, so its centre is a mean and needn't be a level. Weight in a distant band can pull a mark far out, and the centre too.", "Densities of states are of both spins, and are converged to about 5%, except beside narrow peaks and in dips. Those at the Fermi level are averaged over about 0.1 eV, so beside a steep edge they take in its tail.", "The rest of the states lies in shells that aren't named, such as most elements' outer s, or in no orbital, as between the atoms. Most metals' empty p shells aren't projected on, so their neighbours' counts and shares take in part of that weight.", "The remaining notes are on the crystal's structure and ground state.", "r²SCAN puts the magnetic metals Cr, Fe and Co too low in energy beside many of their compounds, so one that has been made can seem unstable, most of all where that element is among its competing phases.", "r²SCAN can give a metal moments that are too large, or that the real one lacks, and can choose the wrong order."], "caution": "The crystal's structure or ground state is in some doubt; see the notes after the results.", "values": {"filled_shells": {"Co 3d": {"electrons_per_atom": 7.6, "centre_eV": -2.89, "lower_mark_eV": -5.1, "upper_mark_eV": -0.6}, "Ni 3d": {"electrons_per_atom": 8.7, "centre_eV": -2.02, "lower_mark_eV": -4.2, "upper_mark_eV": -0.6}, "Rh 4d": {"electrons_per_atom": 8.2, "centre_eV": -3.11, "lower_mark_eV": -5.4, "upper_mark_eV": -0.7}}, "states_at_the_fermi_level_per_eV_per_atom": 1.28, "mean_states_per_eV_per_atom_in_ranges_from_the_fermi_level": {"−1.5 to 0 eV": 1.45, "−0.3 to 0 eV": 1.35, "0 to 0.3 eV": 1.15, "0 to 1.5 eV": 1.0}, "shares_at_the_fermi_level_percent": {"Rh 4d": 70, "Co 3d": 13, "Ni 3d": 11, "the rest": 5}, "states_at_the_fermi_level_per_eV_per_atom_of_its_element": {"Co 3d": 1.01, "Ni 3d": 0.88, "Rh 4d": 1.35}}, "structure": {"cell": {"a": 8.382, "b": 3.66, "c": 5.343, "beta": 108.71}, "sites": [["Co", "2a", 0, 0, 0], ["Ni", "2c", 0, 0, 0.5], ["Rh", "4i", 0.337, 0, 0.169], ["Rh", "4i", 0.3377, 0, 0.669]], "relaxed_in": "r²SCAN", "starting_structure": "a calculated one from the Alexandria database"}, "ground_state": {"method": "r²SCAN", "program": "our DFT code", "energy_above_hull_meV_per_atom": 58, "magnetic_order": "antiferromagnetic"}, "notes_on_the_results": {"notes": ["Within 1.5 eV of the Fermi level the density of states, per eV and atom and averaged over about 0.1 eV, is highest (1.71) at the lower end of that range. Within 1.5 eV of the Fermi level it is lowest (0.29) at the upper end of that range.", "The remaining notes are on the crystal's structure and ground state.", "In its magnetic order, a distortion shifts atoms by up to 0.01 Å, which is averaged out in the structure that is given.", "The ground state leaves out spin–orbit coupling, which is strong on Rh, and can change or remove the moments, and with them the order and any gap."]}, "run_times": {"this_property": ["Our DFT code, r²SCAN single point with density of states (24 atoms, 210 k-points, 1,080-point k-mesh for the density of states, spin-polarised): 6.4 min on 16 vCPUs (Intel Xeon)."]}}